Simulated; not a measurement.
{"formula": "CsPbFe2Br8", "space_group": "Cm", "property": "band gap", "method": {"name": "HSE06, without phonons or spin–orbit coupling, but for the values that name the coupling", "program": "dft", "known_error": "In our tests on 44 magnetic insulators of 3d metals, HSE06 missed the measured gap, mostly an edge of absorption, by 0.7 eV on average, and was usually too wide."}, "notes": ["Whether the gap is direct is judged in the zone of the magnetic cell, which is twice as large as the crystal's primitive cell and folds its bands.", "That is with the moments along c, and is only an estimate, since a magnet's band edges may be other states in the two methods.", "The remaining notes are on the crystal's structure and ground state.", "r²SCAN+U+rVV10 can choose the wrong magnetic order, or give one to a crystal that really has none.", "With a U, an order of the d orbitals can distort a crystal far more than it really does."], "structure": {"cell": {"a": 10.799, "b": 7.667, "c": 10.599, "beta": 99.45}, "sites": [["Cs", "2a", 0, 0, 0], ["Pb", "2a", 0.0067, 0, 0.5261], ["Fe", "2a", 0.3921, 0, 0.7312], ["Fe", "2a", 0.5804, 0, 0.2816], ["Br", "2a", 0.2726, 0, 0.5128], ["Br", "2a", 0.3276, 0, 0.9364], ["Br", "2a", 0.6744, 0, 0.0982], ["Br", "2a", 0.7107, 0, 0.4822], ["Br", "4b", 0.0488, 0.2562, 0.7295], ["Br", "4b", 0.4496, 0.2486, 0.2791]], "relaxed_in": "r²SCAN+U+rVV10 (U = 2.5 eV on Fe)", "starting_structure": "a calculated one from the Alexandria database"}, "values": {"band_gap_eV": 1.9, "gap_type": "direct", "least_direct_gap_eV": 1.9, "band_gap_with_spin_orbit_eV": 1.88, "sizes_of_the_largest_moments_within_atomic_spheres_μB": {"Fe": 3.92, "Br": 0.14}}, "ground_state": {"method": "r²SCAN+U+rVV10", "program": "dft", "energy_above_hull_meV_per_atom": 74, "band_gap_eV": 1.36, "band_gap_with_spin_orbit_eV": 1.34, "magnetic_order": "antiferromagnetic"}, "notes_on_the_results": {"notes": ["The gap with spin–orbit coupling is HSE06's, less the 0.02 eV that the coupling takes from the gap in r²SCAN+U+rVV10 on this structure.", "The remaining notes are on the crystal's structure and ground state.", "The crystal's relaxation began in space group C2/m with 12 atoms in the primitive cell, and didn't keep that symmetry."]}, "run_times": {"this_property": ["HSE06 single point with band energies (24 atoms, 6 k-points, bands at 6 k-points, spin-polarised): 97 s on 32 vCPUs (Intel Xeon)."]}}